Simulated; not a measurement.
{"formula": "La4Mg3Co2", "space_group": "P2/m", "property": "magnetic moments under pressure", "method": {"name": "r²SCAN, from cells of slightly less and more volume with the shape and atoms relaxed, at 0 K", "program": "dft", "known_error": "In our tests of r²SCAN on three strongly magnetic metals, the net moment's fall with pressure was within 12% of the measured one in two of them, but three times too small in YFe₂, and in 29 crystals whose d ln m/d ln V was 1 or more, another meta-GGA found no magnetic order in half, and typically differed by a factor of two in the rest."}, "notes": ["The remaining notes are on the crystal's structure and ground state.", "r²SCAN puts the magnetic metals Cr, Fe and Co too low in energy beside many of their compounds, so one that has been made can seem unstable, most of all where that element is among its competing phases.", "r²SCAN can give a metal moments that are too large, or that the real one lacks, and can choose the wrong order."], "caution": "The crystal's structure or ground state is in some doubt; see the notes after the results.", "structure": {"cell": {"a": 7.987, "b": 3.795, "c": 8.663, "beta": 110.04}, "sites": [["La", "2m", 0.0961, 0, 0.7192], ["La", "2m", 0.3952, 0, 0.1815], ["Mg", "1b", 0, 0.5, 0], ["Mg", "2n", 0.2998, 0.5, 0.4979], ["Co", "2n", 0.3527, 0.5, 0.902]], "relaxed_in": "r²SCAN", "starting_structure": "a calculated one, made by putting other elements into a structure from the Materials Project or the Crystallography Open Database and relaxing it with the learned potential PET-OMat"}, "values": {"log_moment_slope_with_log_volume": 1.34, "hydrostatic_bulk_modulus_GPa": 35.3}, "ground_state": {"method": "r²SCAN", "program": "dft", "energy_above_hull_meV_per_atom": 55, "magnetic_order": "antiferromagnetic", "kind_of_order_is_decided_in_this_method": false}, "notes_on_the_results": {"notes": ["With 2% less and more volume (steps of 0.02 in ln V), and the shape and atoms relaxed, in the same magnetic order, the pressure changes by +0.73 and −0.68 GPa, which is a bulk modulus of 35.3 GPa. Each 1% of volume changes a by 0.32%, b by 0.23% and c by 0.44%, and the angles too.", "The integral of the spin density's size, which is 0.50 μB per atom, changes by −2.75% when squeezed and by +2.60% when stretched, so d ln m/d ln V is 1.34.", "The remaining notes are on the crystal's structure and ground state.", "The magnetic order is undecided, since the lowest states are too close to rank with confidence."]}, "run_times": {"this_property": ["r²SCAN relaxation in a fixed cell, 9 runs (18 atoms, 192 k-points, spin-polarised): from 62 s (1 step) to 2.9 min (4 steps) on 16 vCPUs (AMD EPYC), summing to 17 min."]}}